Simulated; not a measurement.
{"formula": "AgCoO2", "space_group": "P6_3/mmc", "property": "effective masses", "method": {"name": "r²SCAN+U without spin–orbit coupling or phonons, as the bare bands' conductivity masses, averaged over each edge's carriers at 300 K", "program": "The DFT code and BoltzTraP2 26.3.1", "known_error": "We have no test on bands as narrow as its holes', whose masses depend strongly on the functional and the U, and whose real carriers often hop as small polarons."}, "notes": ["A carrier's mass is the harmonic mean over directions.", "The distance to the next band is the least at one k-point, among the states within 0.1 eV of the edge.", "Coordinates of k are in the reciprocal axes of the conventional cell.", "The remaining notes are on the crystal's structure and ground state.", "r²SCAN+U puts Cu's and Ag's filled d levels too high, so such a compound's gap is typically 0.8 to 1.5 eV too narrow, and can close."], "caution": "Some of these results are doubtful; see the notes after them.", "values": {"electron_mass_mₑ": 0.7, "electron_masses_by_direction_mₑ": {"in the ab plane": 0.73, "along c": 0.63}, "electron_density_of_states_mass_mₑ": 2.3, "effective_density_of_conduction_states_at_300_K_per_cm3": 9e+19, "conduction_bottom_at": "near k = (0.31, 0, 0)", "distance_to_the_next_conduction_band_eV": 0.72, "hole_mass_mₑ": 3.5, "hole_masses_by_direction_mₑ": {"in the ab plane": 3.4, "along c": 3.6}, "hole_density_of_states_mass_mₑ": 17, "effective_density_of_valence_states_at_300_K_per_cm3": 1.8e+21, "valence_top_at": "near k = (0.38, 0.19, 0)", "distance_to_the_next_valence_band_eV": 0.0}, "structure": {"cell": {"a": 2.867, "c": 12.254}, "sites": [["Ag", "2c", "1/3", "2/3", 0.25], ["Co", "2a", 0, 0, 0], ["O", "4f", "1/3", "2/3", 0.0784]], "relaxed_in": "r²SCAN+U (U = 2.3 eV on Co)", "starting_structure": "a calculated one from the Materials Project"}, "ground_state": {"method": "r²SCAN+U", "program": "dft", "energy_above_hull_meV_per_atom": 0, "magnetic_order": "none"}, "notes_on_the_results": {"notes": ["HSE06 puts the valence top at M, so the holes' masses may differ from these."]}, "run_times": {"this_property": ["r²SCAN+U single point with band energies, 4 runs (8 atoms, 507 k-points): from 8 s (bands at 2 k-points) to 23 s (bands at 271 k-points) on 4 vCPUs (AMD EPYC), summing to 64 s.", "r²SCAN+U single point with band energies, 2 runs (8 atoms, 507 k-points, bands at 320 k-points): 8 to 11 s each on 16 vCPUs (AMD EPYC).", "BoltzTraP2, band interpolation and Boltzmann transport (8 atoms, 4 bands, 551 irreducible k-points): 15 s on 4 vCPUs (AMD EPYC).", "Together these used 10 vCPU-minutes."]}}